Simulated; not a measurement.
{"formula": "K4PtO4", "space_group": "C2/m", "property": "band gap", "method": {"name": "HSE06, without phonons or spin–orbit coupling", "program": "dft", "known_error": "In our one test on a magnet of a 4d or 5d metal HSE06's gap was about 2 eV wider than the measured one, and in 44 magnetic insulators of 3d metals it missed by 0.7 eV on average."}, "notes": ["Whether the gap is direct is judged in the zone of the magnetic cell, which is twice as large as the crystal's primitive cell and folds its bands.", "Spin–orbit coupling, which is left out, may change this gap.", "The remaining notes are on the crystal's structure and ground state.", "The magnetic orders were compared without spin–orbit coupling, which is strong on Pt, and can change which is lowest.", "r²SCAN can choose the wrong magnetic order, or give one to a crystal that really has none."], "caution": "Some of these results are doubtful; see the notes after them.", "structure": {"cell": {"a": 9.027, "b": 6.314, "c": 6.11, "beta": 104.78}, "sites": [["K", "4i", 0.1901, 0, 0.5867], ["K", "4i", 0.3762, 0, 0.1385], ["Pt", "2a", 0, 0, 0], ["O", "8j", 0.1093, 0.2163, 0.2033]], "relaxed_in": "r²SCAN", "starting_structure": "a calculated one, made by putting other elements into a structure from the Materials Project or the Crystallography Open Database and relaxing it with the learned potential PET-OMat"}, "values": {"band_gap_eV": 1.51, "gap_type": "indirect, but nearly direct", "least_direct_gap_eV": 1.52, "band_gap_with_spin_orbit_eV": null, "sizes_of_the_largest_moments_within_atomic_spheres_μB": {"Pt": 0.72, "O": 0.35}}, "ground_state": {"method": "r²SCAN", "program": "dft", "energy_above_hull_meV_per_atom": 0, "band_gap_eV": 0.31, "band_gap_with_spin_orbit_eV": 0.36, "magnetic_order": "antiferromagnetic"}, "notes_on_the_results": {"notes": ["HSE06 can hold up moments and open a false gap in a compound of a 4d or 5d metal that is really a metal, as many ruthenates and molybdates are.", "HSE06 with spin–orbit coupling isn't set up here for magnets. The change that the coupling makes in r²SCAN would leave a gap of 1.56 eV, but what it does to this partly filled shell there needn't hold in HSE06.", "The remaining notes are on the crystal's structure and ground state.", "In its magnetic order, a distortion strains the crystal by up to 1.2% and shifts atoms by up to 0.04 Å, which is averaged out in the structure that is given."]}, "run_times": {"this_property": ["HSE06 single point with band energies (18 atoms, 24 k-points, bands at 6 k-points, spin-polarised): 43 s on 16 vCPUs (Intel Xeon)."]}}